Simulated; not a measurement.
{"title": "The residual resistivity of WSi2 (C11b) with a long-range order of 0.50", "composition, at.%": {"W": 33.3, "Si": 66.7}, "the perfect crystal": "WSi2 (C11b), I4/mmm (139)", "series": ["The residual resistivity of WSi2 (C11b) as it loses its order", "The residual resistivity of silicides with a long-range order of about 0.5"], "method": "The Kubo–Greenwood formula, summed by our own script on the levels and velocities of plane-wave PAW DFT in VASP 6.6.1, in r²SCAN, PBEsol and LDA, all on structures that PBEsol relaxed at 400 eV on 2×2×2 k-points. Each method has one self-consistent run on each cell, on 8 other inequivalent k-points, at 400 eV, with a Gaussian smearing of 0.1 eV and the PBE PAW datasets Si and W. The runs have no spin, and no moments were tried. A periodic cell conducts perfectly by itself, so each one's conductivity, as a mean over directions, was summed with an added scattering rate η of 0.1 to 0.5 eV (a Lorentzian's half width), and fitted to 1/(ρ + aη) + cη. The result is the cells' mean ρ, and the extrapolation is our own. The atoms are at rest, so it leaves out phonons, as well as grain boundaries, surfaces, spin–orbit coupling and localisation beyond the cell.", "structures found by": "Three supercells of different shapes each had 63 W and 126 Si sites. In each, 21 random atoms of each element swapped places. The long-range order is 1 less the shares of each element's sites that hold the other, so that 0 is random. Each cell was shaken and relaxed on the learned potential PET-MAD, and PBEsol then relaxed its atoms and its cell. The disorder is frozen in, and wasn't annealed. We didn't calculate whether the crystal would hold so much, or would hold it in this form, so a real film may instead have other defects, clusters or a second phase.", "our tests": "We compared about 680 of our results with about 3 defects for each 100 sites, in PBEsol, with the dilute limit by another method and program, which they needn't match exactly. In hosts with ample carriers, about 530 defects with no spin gave a median of 0.99 times that limit, with four fifths between 0.78 and 1.22 times, and all between 0.3 and 2.5. Another 70 weak scatterers, whose limit is under 5 µΩ·cm, gave 0.8 to 2.3 times, and 34 that were run with spin 0.2 to 1.9. In semimetals and other hosts with few carriers, 46 gave 0.1 to 3.3 times. That leaves out the cases that we call unresolved and ten whose guests lay in another place, and no larger amount was compared. The functionals share these errors, so their spread is no bound on them.", "lab check": "This method narrowly passed its lab check on crystals. r²SCAN (or PBEsol, for three with moments) was off by a factor of 1.32 on average, where our limit for passing is 1.35, against the measured residual resistivities of 21 crystals with 2 to 26% of vacancies or solutes. It gave 0.6 to 1.3 times the measured value, but 3.5 times for one nitride whose perfect crystal is unstable. It put in the right order all ten pairs that differ only in amount, and whose measured values differ by over 20%. None had interstitials or exchanged atoms, and none was of NiAl, TiN, Ru, Mo, Rh or Ir.", "doubts": ["Spin–orbit coupling, which these values lack, raised the resistivity of a lone defect of their sort by 29% in our other runs.", "Some of these results are doubtful; see the notes after them."], "results": {"r²SCAN": {"the residual resistivity, in µΩ·cm": 260, "the same from each cell alone, µΩ·cm": [286, 227, 266], "the same from η of 0.2 to 0.6 eV, µΩ·cm": 258, "the same for the perfect crystal, which should give zero, µΩ·cm": 1.3, "states at the Fermi level, per eV and atom": 0.32, "the perfect crystal's states there": 0.069, "energy over the perfect crystal, eV per atom": 0.458}, "PBEsol": {"the residual resistivity, in µΩ·cm": 241, "the same from each cell alone, µΩ·cm": [263, 216, 246], "the same from η of 0.2 to 0.6 eV, µΩ·cm": 238, "the same for the perfect crystal, which should give zero, µΩ·cm": 1.2, "states at the Fermi level, per eV and atom": 0.36, "the perfect crystal's states there": 0.073, "energy over the perfect crystal, eV per atom": 0.432}, "LDA": {"the residual resistivity, in µΩ·cm": 239, "the same from each cell alone, µΩ·cm": [259, 215, 244], "the same from η of 0.2 to 0.6 eV, µΩ·cm": 236, "the same for the perfect crystal, which should give zero, µΩ·cm": 1.2, "states at the Fermi level, per eV and atom": 0.36, "the perfect crystal's states there": 0.074, "energy over the perfect crystal, eV per atom": 0.432}}, "the methods' range, as % of their mean": 9, "each element's rough share of the states at the Fermi level within the atoms' spheres, in r²SCAN, %": {"W": 79, "Si": 21}, "the relaxed cells, in PBEsol": {"density, g/cm³": 9.35, "the perfect crystal's density, g/cm³": 9.95, "swelling over the perfect crystal with as many sites, % by volume (unsure by 0.5 points or more)": 6.5, "the largest principal strain of any cell against the perfect crystal, at equal volumes, % (unsure by up to 2 points)": 4.3, "rms move of the atoms from their sites, Å": 0.48, "shortest and typical distance from an atom of the first element to the nearest of the second, Å": {"W–W": [2.51, 2.84], "W–Si": [2.39, 2.49], "Si–Si": [2.31, 2.49]}}, "the first cell": {"vectors, Å": [[-11.655, 4.959, 4.266], [6.332, 9.39, 8.225], [1.624, 7.8, -12.348]], "atoms, Å": [["Si", 1.69, 7.55, -9.64], ["Si", 1.63, 7.56, -7.12], ["Si", -1.61, 10.83, -9.6], ["Si", -1.92, 10.89, -6.91], ["Si", -1.49, 4.84, -1.16], ["Si", -1.56, 4.75, 1.5], ["Si", 0.33, 5.71, -5.54], ["Si", 0.04, 3.39, 2.71], ["Si", 1.47, 11.08, -6.58], ["Si", -9.46, 9.32, 0.32], ["Si", 1.82, 4.72, -1.01], ["Si", 1.76, 4.78, 1.54], ["Si", -6.63, 12.52, -5.43], ["Si", -6.79, 12.63, -2.95], ["Si", -6.62, 6.24, 2.95], ["Si", -5.07, 14.08, -6.8], ["Si", -4.67, 7.48, -4.29], ["Si", -5.04, 7.71, -0.94], ["Si", -5.09, 8.03, 1.68], ["Si", -3.44, 9.3, -2.96], ["Si", -3.38, 12.56, -5.54], ["Si", -3.47, 12.22, -2.46], ["Si", -3.5, 6.18, 2.82], ["Si", -1.81, 14.09, -6.87], ["Si", -1.33, 7.68, -3.65], ["Si", -1.7, 7.61, -1.19], ["Si", -2.55, 8.48, 1.15], ["Si", 0.43, 9.52, -8.32], ["Si", -0.27, 9.47, -5.35], ["Si", -0.39, 12.55, -5.53], ["Si", -0.28, 11.85, -2.41], ["Si", -0.3, 6.42, 5.06], ["Si", 1.98, 7.55, -4.6], ["Si", 1.58, 7.97, -1.14], ["Si", 1.64, 7.5, 1.92], ["Si", 3.16, 9.76, -8.46], ["Si", 3.29, 9.29, -6.03], ["Si", 3.28, 9.16, -3.12], ["Si", 3.44, 12.44, -5.68], ["Si", 2.46, 13.25, -3.53], ["Si", 3.26, 6.29, 5.49], ["Si", -8.1, 10.7, -1.65], ["Si", -8.16, 11.21, 1.58], ["Si", -7.96, 8.26, 7.01], ["Si", -6.55, 15.87, -2.84], ["Si", -5.47, 11.04, -1.55], ["Si", -5.58, 11.85, 1.68], ["Si", -5.24, 7.82, 6.75], ["Si", -3.61, 15.68, -2.68], ["Si", -4.13, 9.97, 0.11], ["Si", -4.1, 10.18, 5.13], ["Si", -1.9, 11.03, 1.27], ["Si", -2.56, 8.42, 3.79], ["Si", -1.93, 8.33, 6.08], ["Si", -0.15, 15.21, -2.57], ["Si", -0.13, 8.82, 0.57], ["Si", -0.11, 9.32, 2.93], ["Si", 0.24, 9.45, 5.94], ["Si", 2.05, 11.03, -4.18], ["Si", 0.87, 10.51, -0.86], ["Si", 1.34, 11.5, 1.73], ["Si", 2.08, 7.94, 6.83], ["Si", 2.95, 15.78, -3.26], ["Si", 2.87, 9.76, 3.31], ["Si", 4.35, 11.52, -2.01], ["Si", 4.33, 11.27, 2.14], ["Si", 4.64, 8.13, 7.01], ["Si", 6.41, 15.38, -2.8], ["Si", 4.11, 8.62, -0.99], ["Si", 4.46, 8.38, 1.63], ["Si", -5.17, 14.07, -1.39], ["Si", -5.06, 9.99, 8.04], ["Si", -5.16, 17.33, -1.42], ["Si", -5.34, 17.17, 1.07], ["Si", -5.44, 12.03, 6.76], ["Si", -5.49, 11.43, 9.9], ["Si", -4.09, 14.19, 3.97], ["Si", -2.05, 13.8, -3.61], ["Si", -1.99, 14.03, -1.12], ["Si", -2.83, 14.15, 1.79], ["Si", -1.63, 16.26, -4.26], ["Si", -1.97, 17.24, -1.25], ["Si", -1.83, 17.09, 1.26], ["Si", -1.73, 11.04, 4.03], ["Si", -2.65, 10.8, 7.3], ["Si", -0.69, 18.85, -2.55], ["Si", -0.68, 12.75, 2.62], ["Si", -0.63, 12.62, 5.73], ["Si", 0.88, 14.48, -4.8], ["Si", 1.3, 13.74, -1.29], ["Si", 1.19, 13.98, 1.29], ["Si", 0.98, 17.32, -1.49], ["Si", 1.46, 17.46, 1.38], ["Si", 0.9, 10.93, 9.52], ["Si", 3.38, 12.18, 0.18], ["Si", 2.95, 12.76, 5.51], ["Si", 4.19, 14.49, 0.92], ["Si", 2.88, 10.0, 8.42], ["Si", 4.55, 16.86, -1.53], ["Si", -1.29, 8.1, -7.4], ["Si", 5.04, 10.97, 7.07], ["Si", 0.11, 9.28, -10.89], ["Si", 6.18, 12.82, -0.29], ["Si", 6.48, 12.6, 3.02], ["Si", 0.19, 3.34, -2.42], ["Si", -5.24, 14.78, 7.13], ["Si", -5.16, 14.47, 9.92], ["Si", -2.08, 20.48, -1.15], ["Si", -8.29, 10.99, -6.72], ["Si", -8.47, 4.92, 1.6], ["Si", -0.07, 15.7, 2.57], ["Si", -6.49, 6.44, -2.61], ["Si", -5.31, 11.05, -9.48], ["Si", -4.9, 10.85, -6.77], ["Si", 0.94, 13.86, 4.27], ["Si", 2.45, 15.85, -0.22], ["Si", -2.75, 6.33, -5.29], ["Si", -3.32, 6.11, -2.51], ["Si", -3.6, 18.91, 2.74], ["Si", -9.94, 9.38, -2.75], ["Si", -9.87, 6.54, 3.09], ["Si", -8.23, 14.31, -6.65], ["Si", -1.77, 17.14, 4.14], ["Si", -8.09, 7.75, -1.33], ["Si", -8.02, 8.0, 1.86], ["Si", -6.61, 9.43, -5.38], ["W", -9.86, 12.69, -7.94], ["W", -2.98, 3.22, 0.08], ["W", -1.33, 4.95, -3.76], ["W", 6.37, 15.34, -0.11], ["W", 0.78, 6.15, -2.82], ["W", 0.16, 3.14, 0.22], ["W", -6.76, 12.63, -8.03], ["W", -6.7, 6.32, 0.45], ["W", -3.44, 9.3, -8.58], ["W", -2.81, 8.82, -5.48], ["W", -3.46, 12.46, -8.18], ["W", -3.39, 6.25, 0.24], ["W", 0.65, 9.28, -3.09], ["W", -0.09, 12.31, -8.15], ["W", 0.13, 6.3, 0.12], ["W", -0.95, 7.01, 2.56], ["W", 3.27, 12.46, -8.17], ["W", 3.23, 6.48, 0.24], ["W", 3.57, 6.11, 2.99], ["W", -8.36, 10.95, -4.12], ["W", -8.24, 8.06, 4.39], ["W", -6.82, 9.38, 0.07], ["W", -6.45, 9.96, 3.08], ["W", -6.4, 9.87, 5.83], ["W", -4.96, 11.06, -4.18], ["W", -5.07, 7.8, 4.22], ["W", -3.75, 10.29, 2.64], ["W", -1.87, 11.1, -4.07], ["W", -1.76, 10.11, -1.07], ["W", 1.55, 7.91, 4.38], ["W", 2.58, 9.64, 0.68], ["W", 2.95, 10.09, 5.92], ["W", -6.85, 15.64, -0.24], ["W", 4.71, 8.17, 4.34], ["W", -6.98, 12.59, -0.32], ["W", -4.96, 14.07, -4.08], ["W", -5.53, 14.35, 1.84], ["W", -5.61, 12.24, 4.22], ["W", -3.7, 12.47, 0.07], ["W", -3.12, 12.5, 5.56], ["W", -0.41, 12.51, 0.06], ["W", 0.8, 17.09, -4.03], ["W", 0.84, 11.17, 4.17], ["W", 1.15, 11.47, 7.14], ["W", 2.95, 13.3, 2.86], ["W", 4.92, 13.91, -4.3], ["W", 3.74, 14.08, -1.58], ["W", 4.92, 11.27, 4.49], ["W", -6.2, 15.41, 4.4], ["W", -3.64, 15.65, -0.15], ["W", -3.74, 16.45, 2.69], ["W", -3.76, 16.29, 5.59], ["W", -3.82, 12.82, 8.52], ["W", -1.66, 14.55, 4.07], ["W", -1.98, 14.55, 6.95], ["W", -0.21, 15.65, -0.03], ["W", -0.86, 12.62, 8.41], ["W", -5.18, 4.76, -1.35], ["W", -5.08, 4.2, 1.41], ["W", -3.56, 18.8, 0.14], ["W", -9.91, 6.72, 0.47], ["W", -0.32, 18.83, 0.15], ["W", -6.17, 8.92, -2.86]]}, "notes_on_the_results": {"doubts": ["The perfect crystal has few or slow carriers, which so few k-points sample poorly, so with few or weak defects the value may be off severalfold.", "In the relaxation up to 26% of a cell's atoms on sites moved by over 0.6 Å, so the lattice has partly rebuilt itself, and the name says only how it began.", "A cell changed its shape by 4%, which a film's surroundings might not allow."]}, "run_times": ["relaxations with the learned potential PET-MAD, and not DFT, 4 runs (189 atoms): 39 to 131 s each on 4 vCPUs (AMD EPYC).", "PBEsol relaxation, in VASP, 9 runs (189 atoms): 219 to 3,005 s each on 32 vCPUs (AMD EPYC, Intel Xeon).", "r²SCAN single point with optical matrix elements, in VASP, 6 runs (189 atoms): 702 to 14,183 s each on 32 vCPUs (AMD EPYC, Intel Xeon).", "PBEsol single point with optical matrix elements, in VASP, 6 runs (189 atoms): 388 to 1,291 s each on 32 vCPUs (AMD EPYC, Intel Xeon).", "LDA single point with optical matrix elements, in VASP, 6 runs (189 atoms): 657 to 1,776 s each on 32 vCPUs (AMD EPYC, Intel Xeon)."]}